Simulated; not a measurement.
{"formula": "LiPbP3O9", "space_group": "P-1", "property": "elastic stiffness", "method": {"name": "r²SCAN, from the stresses under strains of about 1% with the atoms relaxed, at 0 K", "program": "dft", "known_error": "In our tests of r²SCAN on semiconductors and insulators without moments, the bulk modulus was typically 6% from the measured one (167 crystals), and the shear modulus 4%, mostly too high (57)."}, "notes": ["The constants are the independent ones, in Voigt's notation, with x along a and y in the plane of a and b.", "The first three moduli are a polycrystal's, as Hill's means of Reuss's and Voigt's bounds, and they give the sound speeds and the Debye temperature. The hydrostatic bulk modulus is a single crystal's, in the limit of zero pressure. The minimum conductivity is Cahill's estimate of what vibrations alone would carry in the same solid fully disordered, at high temperature, and isn't the crystal's.", "An elastically stable crystal can still have unstable vibrations.", "The values leave out spin–orbit coupling.", "The remaining notes are on the crystal's structure and ground state.", "The gap in r²SCAN is typically 20 to 30% too narrow, by our tests.", "With spin–orbit coupling a gap in r²SCAN is usually too narrow, so it needn't be nearer the real one than the gap without."], "values": {"bulk_modulus_GPa": 48.0, "shear_modulus_GPa": 27.0, "young_modulus_GPa": 68.1, "poisson_ratio": 0.26, "elastically_stable": true, "elastic_constants_GPa": {"C11": 159, "C12": 33.9, "C13": 28.6, "C22": 96.7, "C23": 19.6, "C33": 66.0, "C44": 19.8, "C55": 23.5, "C66": 30.6, "C14": 4.2, "C15": 1.1, "C16": -19.3, "C24": -5.2, "C25": 0.7, "C26": -1.2, "C34": -6.7, "C35": 11.1, "C36": 3.6, "C45": 2.9, "C46": -2.4, "C56": 8.7}, "density_g_per_cm3": 4.21, "hydrostatic_bulk_modulus_GPa": 42.2, "bulk_modulus_bounds_GPa": [42.2, 53.9], "shear_modulus_bounds_GPa": [23.2, 30.7], "universal_anisotropy_index": 1.9, "bulk_over_shear_modulus": 1.78, "young_moduli_along_x_y_z_GPa": [123, 85.3, 50.5], "linear_compressibilities_along_x_y_z_per_TPa": [2.51, 7.13, 14.1], "longitudinal_sound_speed_km_per_s": 4.47, "transverse_sound_speed_km_per_s": 2.53, "mean_sound_speed_km_per_s": 2.81, "debye_temperature_K": 359, "minimum_lattice_thermal_conductivity_W_per_m_K": 0.97}, "structure": {"cell": {"a": 6.793, "b": 7.267, "c": 7.432, "alpha": 83.64, "beta": 79.53, "gamma": 82.07}, "sites": [["Li", "2i", 0.04, 0.1739, 0.1724], ["Pb", "2i", 0.4754, 0.7699, 0.8476], ["P", "2i", 0.0857, 0.6132, 0.2163], ["P", "2i", 0.2664, 0.842, 0.4395], ["P", "2i", 0.3489, 0.2808, 0.7719], ["O", "2i", 0.1262, 0.7464, 0.0491], ["O", "2i", 0.1415, 0.4098, 0.2027], ["O", "2i", 0.1494, 0.3517, 0.6924], ["O", "2i", 0.18, 0.6675, 0.3829], ["O", "2i", 0.2047, 0.8498, 0.6417], ["O", "2i", 0.233, 0.0095, 0.3103], ["O", "2i", 0.3243, 0.1138, 0.908], ["O", "2i", 0.4332, 0.4334, 0.8417], ["O", "2i", 0.4922, 0.2255, 0.5839]], "relaxed_in": "r²SCAN", "starting_structure": "a measured one from the Crystallography Open Database"}, "ground_state": {"method": "r²SCAN", "program": "dft", "energy_above_hull_meV_per_atom": 1, "magnetic_order": "none"}, "run_times": {"this_property": ["r²SCAN relaxation in a fixed cell for the elastic constants, 13 runs (28 atoms, 60 k-points): from 21 s (4 steps) to 48 s (9 steps) on 16 vCPUs (AMD EPYC), summing to 7.3 min."]}}